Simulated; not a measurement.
{"formula": "Sr5Ti2N6", "space_group": "C2/c", "property": "point defect", "of": {"defect": "Nb on Ti's site"}, "method": {"name": "DD-RSH-CAM supercell at one k-point, with the atoms held where r²SCAN left them after a search in PBEsol, and corrected for its size", "program": "VASP 6.6.1, with our DFT code for the band gap and the permittivities, and pydefect 0.10.1 for the correction", "known_error": "Seventeen donors' levels were 0.19 eV from measured ones on average, but the six deeper than 0.1 eV were 0.4 off and the worst 1.7."}, "notes": ["Charges from +1 to −1 were calculated, in a supercell of 78 atoms whose images lie 10.6 Å apart. There, at one mean-value k-point, away from Γ, VASP relaxed eleven defect structures with PBEsol, and then, with r²SCAN, the best at each charge that the defect held. A relaxation stops, often at its first step in the second functional, once it is predicted to gain under 4 meV more in the first or 8 meV in the second, and that gain is counted. One that runs out of steps may have up to 50 meV left. The size correction (after Kumagai and Oba) uses a static permittivity of 15.0 to 19.2 by axis.", "Only the nearest neighbours are listed, so longer bonds may be left out.", "The remaining notes are on the crystal's structure and ground state.", "The gap in r²SCAN is typically 20 to 30% too narrow, by our tests."], "caution": "Some of these results are doubtful; see the notes after them.", "values": {"host_band_gap_eV": 3.08, "stable_charges": [1, 0], "further_charges_may_be_stable": true, "transition_levels": [{"charges": "+1/0", "above_valence_band_eV": 2.61, "below_conduction_band_eV": 0.47}]}, "structure": {"cell": {"a": 10.581, "b": 6.826, "c": 13.593, "beta": 101.83}, "sites": [["Sr", "4e", 0, 0.1426, 0.25], ["Sr", "8f", 0.0402, 0.2371, 0.0012], ["Sr", "8f", 0.1559, 0.3812, 0.7213], ["Ti", "8f", 0.224, 0.3905, 0.4285], ["N", "8f", 0.0555, 0.4847, 0.3761], ["N", "8f", 0.1479, 0.0261, 0.6444], ["N", "8f", 0.2121, 0.1044, 0.4266]], "relaxed_in": "r²SCAN", "starting_structure": "a calculated one from the Materials Project"}, "ground_state": {"method": "r²SCAN", "program": "our DFT code", "energy_above_hull_meV_per_atom": 35, "magnetic_order": "none"}, "notes_on_the_results": {"notes": ["VASP then ran DD-RSH-CAM on three of the defect's structures and on the perfect cell, with the atoms held. Those are the states that were stable in r²SCAN or might become so, with any other spin that lay lowest in PBEsol but that neither of the two could hold, and the hybrid hasn't tested any other charge. The valence-band top is the perfect cell's highest level, moved by r²SCAN's step from its k-point to the true top, and the gap of 3.1 eV is DD-RSH-CAM's by our DFT code. DD-RSH-CAM's share of exact exchange falls from 100% at short range to 19% at long range, which is the inverse of the crystal's electronic permittivity, and is half way between at 0.4 Å. Where a band edge is made of d levels whose shell isn't full, DD-RSH-CAM's gap can be far too wide: by 1 to 3 eV in the monoxides from MnO to NiO (Liu et al., 2020, J. Phys.: Condens. Matter 32, 015502). In our tests it is 0.7 eV too wide in TiO₂, whose shell is empty, and in LiCoO₂, whose cobalt has no moment, it is 6.5 eV where HSE06 gives 4.2.", "As the Fermi level rises through the gap, the defect's charge goes from +1 to 0. (+1/0) lies 2.61 eV above the valence-band top and 0.47 eV below the conduction-band bottom. No negative state was found to be stable in the gap (but no starting structure put a second electron into the first one's distortion).", "Counting from the valence-band top, the study from r²SCAN's energies, in HSE06's gap of 2.6 eV, has (+1/0) at 1.87 eV. That puts (+1/0) 0.72 eV below HSE06's conduction-band bottom. That study's energy at a charge of 0 isn't plain r²SCAN's, whose self-interaction tends to spread a carrier. The trapped electron's energy is taken from its orbital, as calculated in the same structure without that carrier.", "At a charge of +1, it has 4 N at 1.94 to 1.98 Å, where Ti had 4 N at 1.89 to 1.96 Å. At a charge of 0, with one unpaired electron and 75% of the atoms' spin on one Nb and one Ti, it has 4 N at 1.94 to 2.05 Å, where Ti had 4 N at 1.89 to 1.96 Å.", "With self-interaction taken out, the study in r²SCAN traps an electron 0.72 eV from the conduction-band bottom, at a charge of 0. Methods can differ by half an eV or more on such a carrier, even on one structure.", "Where Nb has a partly filled d or f shell, its levels are less sure, since its structures and spins come from semilocal functionals, and a hybrid too can misplace such a shell. At a charge of −1 the extra electrons spread widely from each of the search's usual starting structures that settled in PBEsol, whose conduction band lies too low. So four distorted starting structures were relaxed again at a k-point where that band lies 0.16 eV higher. None gave a settled structure with those electrons localised in the gap. A DX centre isn't ruled out.", "The remaining notes are on the crystal's structure and ground state.", "The crystal lies 35 meV per atom above another structure of this formula, one built by analogy with a form of Ba₅Ti₂N₆, in space group P-1."]}, "run_times": {"this_property": ["Our DFT code, r²SCAN DFPT permittivity and Born charges with their ground state (26 atoms, 32 k-points, further k-points of its own for the field's response): 83 s on 16 vCPUs (Intel Xeon).", "Our DFT code, RPA@r²SCAN dielectric matrix at one q-point with its ground state (26 atoms, 3 k-points, 2,004 empty bands, 150 eV screening cutoff): 1.7 min on 16 vCPUs (Intel Xeon).", "Our DFT code, DD-RSH-CAM single point (26 atoms, 30 k-points): 2.7 min on 32 vCPUs (Intel Xeon).", "Our DFT code, DD-RSH-CAM's screened stand-in single point with band energies (26 atoms, 30 k-points, bands at 1 k-point): 3.0 min on 32 vCPUs (Intel Xeon).", "Our DFT code, r²SCAN single point (26 atoms, 24 k-points): 22 s on 4 vCPUs (Intel Xeon).", "Our DFT code, HSE06 single point with band energies (26 atoms, 30 k-points, bands at 1 k-point): 3.3 min on 32 vCPUs (Intel Xeon).", "Our DFT code, r²SCAN single point with band energies (26 atoms, 42 k-points, bands at 4 k-points): 16 s on 16 vCPUs (Intel Xeon).", "Our DFT code, r²SCAN DFPT Γ-point phonons, permittivity and Born charges with their ground state (26 atoms, 32 k-points, further k-points of its own for the field's response): 3.8 min on 16 vCPUs (Intel Xeon).", "pydefect, finite-size charge corrections, 18 runs: 2 to 4 s each on 4 vCPUs, summing to 46 s.", "Its runs, timed or not, include those on the perfect crystal, and the semilocal search for the defect's structures."]}}